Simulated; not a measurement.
{"formula": "EuYIn2", "space_group": "P4/mmm", "property": "Bader charges", "method": {"name": "r²SCAN, with Bader's analysis of the density", "program": "our DFT code", "known_error": "In our tests on over 100 crystals, our DFT code's and VASP's mean charges of an element differed by 0.01 e in the median, and by about 0.3 e at most, in perchlorates, where our DFT code's match a calculation with all the electrons."}, "notes": ["A Bader charge is not an oxidation state: in a salt it's usually smaller, and in an alloy it also counts how the atoms share the space.", "Our own script averages the atoms' charges, and gives any maximum of the density on a bond between two like atoms of a non-metal or metalloid to those atoms.", "Electrons between the atoms, as in an electride, count as an atom's unless the density has a maximum there.", "The remaining notes are on the crystal's structure and ground state.", "r²SCAN puts Eu's filled 4f levels too high, which narrows the gap of a compound of divalent Eu or closes it, and its volume can be 5% too small.", "A non-collinear magnetic order, of which none was calculated, may be lower.", "r²SCAN can choose the wrong magnetic order in a metal."], "caution": "The crystal's structure or ground state is in some doubt; see the notes after the results.", "structure": {"cell": {"a": 3.839, "c": 7.694}, "sites": [["Eu", "1a", 0, 0, 0], ["Y", "1b", 0, 0, 0.5], ["In", "2h", 0.5, 0.5, 0.2675]], "relaxed_in": "r²SCAN", "starting_structure": "a calculated one from the Alexandria database"}, "values": {"mean_charges_e": {"Eu": 1.13, "Y": 1.44, "In": -1.28}, "mean_basin_volumes_Å3": {"Eu": 22.8, "Y": 18.7, "In": 35.9}}, "ground_state": {"method": "r²SCAN", "program": "our DFT code", "energy_above_hull_meV_per_atom": 4, "magnetic_order": "antiferromagnetic", "kind_of_order_is_decided_in_this_method": false}, "notes_on_the_results": {"notes": ["The remaining notes are on the crystal's structure and ground state.", "Learned potentials relaxed some other structures of this formula and put them higher, and DFT didn't calculate them, so one may still be lower.", "The magnetic order is undecided, since the lowest states are too close to rank with confidence.", "In its magnetic order, a distortion strains the crystal by up to 0.4%, which is averaged out in the structure that is given."]}, "run_times": {"this_property": ["Our DFT code, r²SCAN single point with Bader charges (8 atoms, 864 k-points, spin-polarised): 36 s on 16 vCPUs (Intel Xeon)."]}}